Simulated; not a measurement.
{"formula": "FeIn(AsO4)2", "space_group": "I-4m2", "property": "lattice thermal conductivity", "of": {"temperature_K": 300}, "method": {"name": "the phonons' Boltzmann equation with three-phonon, four-phonon and isotope scattering but none by spins, and wave-like tunnelling between branches, on forces from r²SCAN+U", "program": "The DFT code, phono3py 4.13 and FourPhonon 1.3, with our own scripts for the force constants", "known_error": "In our test of r²SCAN near 300 K on 44 crystals that are bonded in three dimensions, it lay typically 13% above single crystals' measured values and 50% above polycrystals', and one in ten was off by a factor of 2. None of those was a metal or a magnet, or held hydrogen."}, "notes": ["The crystal is taken as perfectly ordered, and any mixing of its elements on one kind of site, as in a solid solution, would usually lower the conductivity, and greatly if their masses differ widely.", "The conductivity is a mean over directions, for the perfect lattice as it is at 0 K, whether or not that survives to this temperature.", "The force constants were fitted to the forces in 58 randomly displaced supercells, with Born charges found by perturbation theory with PBEsol+U, on the crystal as relaxed in that, with a U of 3.5 eV on Fe.", "The strongest bonds set the cubic forces' share, which says little of a loosely held atom.", "The carriers' medians are weighted by the heat that each mode carries, and that of the free path needn't be the product of the other two. These medians follow whichever modes still carry the heat, so more scattering can raise them.", "Branches are counted from the lowest at each wavevector.", "The phonons' mesh has 686 wavevectors, and a listed mode's share of the heat is that of all its equivalent wavevectors together. The modes nearest Γ also stand for the longer waves that the mesh misses, so their shares, and those of the lowest frequencies, depend on the mesh.", "Tunnelling between branches is in the conductivity, and is left out of the shares of the heat and of the medians.", "An element's sites are numbered in the order in which the structure lists them.", "The heat capacity and the diffusivity too are the vibrations' alone.", "Wavevectors q are in the reciprocal axes of the conventional cell.", "The remaining notes are on the crystal's structure and ground state.", "In our tests on oxides, the gap in r²SCAN with a U missed measured ones by 0.5 eV on average, and was about as often too wide as too narrow.", "r²SCAN+U can choose the wrong magnetic order, or give one to a crystal that really has none."], "structure": {"cell": {"a": 6.682, "c": 6.151}, "sites": [["Fe", "2a", 0, 0, 0], ["In", "2c", 0, 0.5, 0.25], ["As", "2b", 0, 0, 0.5], ["As", "2d", 0, 0.5, 0.75], ["O", "8i", 0.1832, 0, 0.6878], ["O", "8i", 0.3087, 0, 0.0694]], "relaxed_in": "r²SCAN+U (U = 2.5 eV on Fe)", "starting_structure": "a calculated one from the Alexandria database"}, "values": {"conductivity_W_per_m_K": 3.4, "conductivity_by_axis_W_per_m_K": {"a": 3.4, "b": 3.4, "c": 3.3}, "isotopically_pure_conductivity_W_per_m_K": 3.4, "conductivity_in_100_nm_grains_W_per_m_K": 2.9, "frequency_below_which_heat_is_carried_in_100_nm_grains_cm-1": {"50%": 94, "90%": 258}, "percent_of_heat_by_the_lowest_three_branches_in_100_nm_grains": 56, "lattice_thermal_diffusivity_mm2_per_s": 1.3, "isochoric_heat_capacity_MJ_per_m3_K": 2.67, "heat_carriers": {"median_free_path_nm": 9.8, "median_speed_km_per_s": 2.8, "median_lifetime_ps": 2.7, "percent_of_heat_capacity_that_carries_half_the_heat": 1.5}, "frequency_below_which_heat_is_carried_cm-1": {"50%": 81, "90%": 236}, "percent_of_heat_by_frequency_cm-1": {"0 to 50": 24, "50 to 100": 36, "100 to 150": 17, "150 to 200": 10, "200 to 250": 4, "250 to 300": 3, "300 to 350": 1, "over 350": 4}, "percent_of_heat_by_branch": {"1": 29, "2": 17, "3": 17, "4": 5, "5": 3, "6": 5, "7 to 36": 25}, "modes_that_carry_the_most_heat": [{"branch": 1, "at": "q = (1/7, 0, 0)", "equivalent_wavevectors": 4, "frequency_cm-1": 18, "speed_km_per_s": 2.5, "lifetime_ps": 110, "percent_of_heat": 7.2}, {"branch": 3, "at": "q = (1/7, 0, 1/7)", "equivalent_wavevectors": 8, "frequency_cm-1": 76, "speed_km_per_s": 7.0, "lifetime_ps": 4.0, "percent_of_heat": 3.8}, {"branch": 3, "at": "q = (1/7, 0, 0)", "equivalent_wavevectors": 4, "frequency_cm-1": 47, "speed_km_per_s": 6.5, "lifetime_ps": 7.0, "percent_of_heat": 3.2}, {"branch": 3, "at": "q = (0, 0, 1/7)", "equivalent_wavevectors": 2, "frequency_cm-1": 63, "speed_km_per_s": 7.9, "lifetime_ps": 8.0, "percent_of_heat": 3.1}, {"branch": 3, "at": "q = (1/7, 1/7, 0)", "equivalent_wavevectors": 4, "frequency_cm-1": 59, "speed_km_per_s": 5.7, "lifetime_ps": 7.2, "percent_of_heat": 2.2}, {"branch": 1, "at": "q = (1/7, 0, 1/7)", "equivalent_wavevectors": 8, "frequency_cm-1": 32, "speed_km_per_s": 3.1, "lifetime_ps": 11, "percent_of_heat": 2.0}, {"branch": 2, "at": "q = (1/7, 0, 1/7)", "equivalent_wavevectors": 8, "frequency_cm-1": 41, "speed_km_per_s": 3.9, "lifetime_ps": 6.8, "percent_of_heat": 2.0}, {"branch": 2, "at": "q = (1/7, 0, 0)", "equivalent_wavevectors": 4, "frequency_cm-1": 25, "speed_km_per_s": 3.6, "lifetime_ps": 14, "percent_of_heat": 2.0}], "heat_capacity_weighted_anharmonic_linewidth_percent_of_frequency": 3.6, "cubic_forces_at_classical_thermal_displacements_percent_of_harmonic": 14, "four_phonon_percent_of_heat_carrying_phonons_scattering": 10, "tunnelling_percent_of_conductivity": 16}, "ground_state": {"method": "r²SCAN+U", "program": "dft", "energy_above_hull_meV_per_atom": 75, "magnetic_order": "antiferromagnetic"}, "notes_on_the_results": {"notes": ["The forces are those of the antiferromagnetic state that was calculated, at 0 K. Its spins then have less symmetry than the crystal, so the fit averages the force constants over their domains, and misses the harmonic forces by 1.0%. Heat that the spins carry is left out, and so is their scattering of phonons. That scattering would lower the lattice's part, above all where the spins are disordered. In our test at 300 K, MnF₂, MnO and MnTe, and NiO and Fe₂O₃ with a U, came out at 0.7 to 1.4 times their measured conductivities, but Cr₂O₃ at 3.4 times.", "The conductivity would be 10% higher without four-phonon scattering, and unchanged in the relaxation-time approximation.", "Our own correction for the longest sound waves, which phono3py's mesh samples poorly, gives 11% of the conductivity.", "The grains' walls are taken to scatter every phonon. The conductivity in grains includes 0.56 W/(m K) of tunnelling, which was calculated again with the walls' scattering added to the modes' widths.", "Tunnelling isn't calculated again for the mean values without four-phonon scattering and with one isotope of each element, but is held at 0.55 W/(m K).", "By the fitted force constants, the lowest optical mode at Γ is 83 cm⁻¹, moving the atoms mostly perpendicular to c, with 100% of its kinetic energy on O (60% on O1 and 40% on O2); and the lowest mode of the waves that double the cell, at q = (1/2, 0, 1/2), is 80 cm⁻¹, moving the atoms mostly perpendicular to c, with 46% of its kinetic energy on In, 28% on O (17% on O1 and 11% on O2) and 23% on As (16% on As1). A mode can be low because its atoms are heavy, so these shares needn't show which atom is held most loosely.", "A separate calculation of its harmonic spectrum, by frozen waves, found no imaginary mode at its own wavevectors."]}, "run_times": {"this_property": ["Drawing of randomly displaced supercells: 2 s on 4 vCPUs (AMD EPYC).", "r²SCAN+U single point, 62 runs (spin-polarised): from 12 s (72 atoms, 4 k-points) to 86 s (120 atoms, 6 k-points) on 16 vCPUs, summing to 31 min.", "PBEsol+U single point (24 atoms, 32 k-points, spin-polarised): 11 s on 4 vCPUs (AMD EPYC).", "PBEsol+U single point (24 atoms, 144 k-points, spin-polarised): 12 s on 16 vCPUs (AMD EPYC).", "PBEsol+U relaxation (24 atoms, 32 k-points, spin-polarised, 6 steps): 11 s on 16 vCPUs (AMD EPYC).", "PBEsol+U single point with band energies, 2 runs (24 atoms, 144 k-points, spin-polarised): 25 s (bands at 57 k-points) and 40 s (bands at 18 k-points) on 16 vCPUs.", "PBEsol+U DFPT permittivity and Born charges with their ground state (24 atoms, 48 k-points, further k-points of its own for the field's response, spin-polarised): 61 s on 16 vCPUs (AMD EPYC).", "phono3py and FourPhonon, phonon Boltzmann transport with three-phonon scattering and randomly sampled four-phonon processes, after a fit of force constants to given forces (12 atoms, 686 three-phonon q-points): 2.9 min on 16 vCPUs (AMD EPYC).", "Together these used 9.6 vCPU-hours."]}}